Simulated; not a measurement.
{"formula": "Mg2MnNbO6", "space_group": "P1", "property": "refractive index and optical absorption", "method": {"name": "r²SCAN+U by independent particles, moved to HSE06's gap, without excitons, local fields, phonons or spin–orbit coupling", "program": "dft", "known_error": "We have no test on magnets, and in our tests on 54 other crystals with direct gaps over 1.2 eV, it missed the refractive index measured below the gap by 3% on average."}, "notes": ["In a magnet one shift for all transitions is crude, and those within an ion's own shell, which colour many such crystals, are missing.", "The onsets share the error of HSE06's gap. In our tests on 44 magnetic insulators of 3d metals, HSE06 missed the measured gap, mostly an edge of absorption, by 0.7 eV on average, and was usually too wide.", "The remaining notes are on the crystal's structure and ground state.", "In our tests on oxides, the gap in r²SCAN with a U missed measured ones by 0.5 eV on average, and was about as often too wide as too narrow.", "r²SCAN+U can choose the wrong magnetic order, or give one to a crystal that really has none."], "structure": {"cell": {"a": 5.053, "b": 5.159, "c": 5.419, "alpha": 62.55, "beta": 89.64, "gamma": 61.61}, "sites": [["Mg", "1a", 0, 0, 0], ["Mg", "1a", 0.5013, 0.0086, 0.4863], ["Mn", "1a", 0.7852, 0.4325, 0.3635], ["Nb", "1a", 0.2866, 0.4274, 0.8632], ["O", "1a", 0.0676, 0.5264, 0.1635], ["O", "1a", 0.2127, 0.8783, 0.6967], ["O", "1a", 0.3905, 0.9503, 0.156], ["O", "1a", 0.5785, 0.2543, 0.6592], ["O", "1a", 0.6883, 0.2482, 0.1701], ["O", "1a", 0.9133, 0.5272, 0.6502]], "relaxed_in": "r²SCAN+U (U = 1.7 eV on Mn)", "starting_structure": "a calculated one from the Alexandria database"}, "values": {"refractive_index_at_long_wavelengths": 2.11, "electronic_permittivity": 4.43, "refractive_index_at_589_nm": 2.18, "refractive_index_at_589_nm_by_polarisation": {"at 52° from a": 2.09, "at 8° from c": 2.19, "at 38° from a": 2.26}, "birefringence_at_long_wavelengths": 0.141, "birefringence_at_589_nm": 0.17, "abbe_number": 16, "onset_of_direct_absorption_at_1_per_μm_eV": 2.92, "onset_above_band_gap_eV": 0.03, "onset_of_direct_absorption_at_10_per_μm_eV": 3.16, "direct_absorption_at_589_nm_per_μm": 0, "efficiency_of_an_ideal_solar_cell_0.5_μm_thick_by_direct_absorption_percent": 3.8}, "ground_state": {"method": "r²SCAN+U", "program": "dft", "energy_above_hull_meV_per_atom": 48, "magnetic_order": "antiferromagnetic"}, "notes_on_the_results": {"notes": ["Every transition is moved up by 1.40 eV, which makes the least direct gap 2.89 eV, as in HSE06. That is also its band gap.", "The transition across r²SCAN+U's least direct gap is weak: its Kane energy 2|p|²/m is 0.05 eV, as a mean over polarisations. No transition at that point up to 3.0 eV higher has a mean Kane energy of 1 eV.", "Some polarisation reaches 1 per μm at 2.89 eV, and at 3.14 eV all of them do, a spread of 0.24 eV. The first polarisation lies at 49° from c and the last at 37° from c, 87° apart.", "Up to 10 eV, the mean ε₂, smoothed, has peaks of 1.1 at 3.2 eV, 3.2 at 4.8 eV and 5.7 at 6.8 eV.", "Sunlight (AM1.5G) offers 2.5 mA/cm² above the band gap of 2.89 eV, of which a film 500 nm thick on a mirror, with no reflection at its front, absorbs 1.6. With only the radiative loss of a perfect absorber with that gap, a film's efficiency would be 3.8%."]}, "run_times": {"this_property": ["HSE06 single point with band energies (20 atoms, 32 k-points, bands at 1 k-point, spin-polarised): 68 s on 16 vCPUs (AMD EPYC).", "r²SCAN+U single point with independent-particle optics, 2 runs (20 atoms, 192 k-points, spin-polarised): 1.7 min (1 k-point for the optics, 45 empty bands) and 29 min (71 empty bands) on 16 vCPUs (AMD EPYC).", "Together these used 8.5 vCPU-hours."]}}